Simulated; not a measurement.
{"formula": "La2Si2O7", "space_group": "P-1", "property": "refractive index and optical absorption", "method": {"name": "r²SCAN by independent particles, moved to HSE06's gap, without excitons, local fields, phonons or spin–orbit coupling", "program": "dft", "known_error": "In our tests on 54 crystals with direct gaps over 1.2 eV, it missed the refractive index measured below the gap by 3% on average, while Abbe numbers were about a quarter too high, and absorption near the edge was often only half the measured."}, "notes": ["r²SCAN misplaces the f levels of La, so the transitions from or to them are unreliable.", "The onsets share the error of HSE06's gap. In our tests on 19 crystals other than halides to which it gave over 6 eV, HSE06 missed the measured gap, mostly an edge of absorption, by 0.65 eV on average, and was usually too narrow.", "Coordinates of k are in the reciprocal axes of the conventional cell.", "The remaining notes are on the crystal's structure and ground state.", "A crystal with this formula and space group has been made, but this one began from another, predicted structure, and needn't have the same arrangement of atoms.", "The gap in r²SCAN is typically 20 to 30% too narrow, by our tests."], "caution": "The crystal's structure or ground state is in some doubt; see the notes after the results.", "values": {"refractive_index_at_long_wavelengths": 1.78, "electronic_permittivity": 3.18, "refractive_index_at_589_nm": 1.8, "refractive_index_at_589_nm_by_polarisation": {"at 39° from c": 1.79, "at 26° from b": 1.8, "at 32° from a": 1.82}, "birefringence_at_long_wavelengths": 0.026, "birefringence_at_589_nm": 0.027, "abbe_number": 59, "onset_of_direct_absorption_at_1_per_μm_eV": 6.67, "onset_above_band_gap_eV": 0.12, "onset_of_direct_absorption_at_10_per_μm_eV": 7.12, "direct_absorption_at_589_nm_per_μm": 0, "efficiency_of_an_ideal_solar_cell_0.5_μm_thick_by_direct_absorption_percent": 0.0}, "measured": ["Measured on La2Si2O7 (phase not stated): refractive index 1.752 (at 589 nm, least principal value).", "Measured on La2Si2O7 (phase not stated): refractive index 1.762 (at 589 nm, greatest principal value)."], "structure": {"cell": {"a": 6.857, "b": 6.949, "c": 12.534, "alpha": 86, "beta": 90.03, "gamma": 89.63}, "sites": [["La", "2i", 0.0531, 0.17, 0.1201], ["La", "2i", 0.12, 0.4157, 0.3621], ["La", "2i", 0.3499, 0.6763, 0.1004], ["La", "2i", 0.3573, 0.2457, 0.629], ["Si", "2i", 0.1457, 0.3457, 0.8832], ["Si", "2i", 0.155, 0.8738, 0.3921], ["Si", "2i", 0.3731, 0.7587, 0.5962], ["Si", "2i", 0.4888, 0.8227, 0.8215], ["O", "2i", 0.0019, 0.5027, 0.8196], ["O", "2i", 0.0076, 0.8287, 0.078], ["O", "2i", 0.0229, 0.2663, 0.5645], ["O", "2i", 0.0843, 0.07, 0.3274], ["O", "2i", 0.2293, 0.5818, 0.6187], ["O", "2i", 0.2447, 0.4045, 0.9941], ["O", "2i", 0.2933, 0.7328, 0.3235], ["O", "2i", 0.2916, 0.9172, 0.5001], ["O", "2i", 0.3092, 0.7836, 0.9027], ["O", "2i", 0.3229, 0.276, 0.81], ["O", "2i", 0.368, 0.0146, 0.136], ["O", "2i", 0.3742, 0.3606, 0.2052], ["O", "2i", 0.3962, 0.8954, 0.6986], ["O", "2i", 0.4216, 0.3234, 0.4436]], "relaxed_in": "r²SCAN", "starting_structure": "a calculated one from the Open Quantum Materials Database"}, "ground_state": {"method": "r²SCAN", "program": "dft", "energy_above_hull_meV_per_atom": 17, "magnetic_order": "none"}, "notes_on_the_results": {"notes": ["Every transition is moved up by 1.37 eV, which makes the least direct gap 6.60 eV, as in HSE06. The band gap in HSE06 is 6.54 eV, and without phonons nothing is absorbed between the two.", "The transition across r²SCAN's least direct gap, at a point near k = (0.03, 0.15, 0.32), is weak: its Kane energy 2|p|²/m is 0.05 eV, as a mean over polarisations. The first transition at that point whose mean Kane energy is 1 eV or more lies 1.44 eV higher.", "Some polarisation reaches 1 per μm at 6.60 eV, and at 6.80 eV all of them do, a spread of 0.20 eV. The first polarisation lies at 26° from a and the last at 22° from c, 84° apart. In between, the strongest absorption falls back to 1.8 per μm, at 6.76 eV.", "Up to 14 eV, the mean ε₂, smoothed, has a peak of 4.5 at 10.7 eV.", "The remaining notes are on the crystal's structure and ground state.", "The crystal lies 17 meV per atom above another structure of this formula, in space group P4_1."]}, "run_times": {"this_property": ["HSE06 single point with band energies (44 atoms, 8 k-points, bands at 7 k-points): 52 s on 16 vCPUs (AMD EPYC).", "r²SCAN single point with independent-particle optics, 2 runs (44 atoms, 32 k-points): 46 s (1 k-point for the optics, 178 empty bands) and 19 min (225 empty bands) on 16 vCPUs (AMD EPYC).", "Together these used 5.5 vCPU-hours."]}}